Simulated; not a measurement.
{"formula": "LaIn2Ga", "space_group": "P4/mmm", "property": "relaxed structure and formation energy", "method": {"name": "r²SCAN", "program": "dft", "known_error": "On alloys and other crystals with few anions or none in our tests, it missed measured formation enthalpies by 0.05 eV per atom and volumes by 1.5% on average. Its competing phases and elements may have used any of our builds. Put on one zero, their energies agreed within 0.13 meV per atom in nine of ten, but about one magnetic run in fifty ended in another state."}, "notes": ["A learned potential took the relaxation's first steps, and DFT finished it. No distortion of lower symmetry was looked for, except any that an order of spins or orbitals brings, so the crystal may be unstable against one.", "The hull is built from a list of measured and predicted phases of these elements, in the same method. Most of those were relaxed by a learned potential and then loosely by DFT, which in a few left the potential's cell as it was.", "The states at the Fermi level are averaged over about 0.1 eV.", "The formation energy is relative to double hcp La, tetragonal In and α-Ga.", "Our list of phases has no other structure of this formula, so none was compared."], "structure": {"cell": {"a": 4.598, "c": 4.809}, "sites": [["La", "1a", 0, 0, 0], ["In", "2e", 0, 0.5, 0.5], ["Ga", "1c", 0.5, 0.5, 0]], "relaxed_in": "r²SCAN", "before_relaxation": {"source": "a calculated one from the Alexandria database", "space_group": "P4/mmm", "cell": {"a": 4.617, "c": 4.834}, "sites": [["La", "1a", 0, 0, 0], ["In", "2e", 0, 0.5, 0.5], ["Ga", "1c", 0.5, 0.5, 0]]}}, "values": {"formation_energy_eV_per_atom": -0.535, "energy_above_hull_meV_per_atom": 92, "cohesive_energy_eV_per_atom": 3.43, "band_gap_eV": 0.0, "states_at_fermi_level_per_eV_per_atom": 0.53, "unenhanced_sommerfeld_coefficient_mJ_per_K2_per_mol_of_atoms": 1.25, "density_g_per_cm3": 7.16, "volume_Å3_per_atom": 25.42, "magnetic_order": "none", "dimensions_of_bonding": 3, "is_polar": false, "nearest_neighbours_Å": {"In–In": 3.25, "La–Ga": 3.25}, "neighbours": {"La": "4 Ga at 3.25 Å and 8 In at 3.33 Å [cuboctahedron]", "In": "4 In at 3.25 Å, 4 La at 3.33 Å and 4 Ga at 3.33 Å [cuboctahedron]", "Ga": "4 La at 3.25 Å and 8 In at 3.33 Å [cuboctahedron]"}, "lowest_mixture_of_other_formulas": [{"formula": "LaIn3", "space_group": "P6_3/mmc", "share_of_atoms": 0.667, "formation_energy_eV_per_atom": -0.598, "structure_is_by_analogy": true}, {"formula": "LaGa3", "space_group": "C2/m", "share_of_atoms": 0.333, "formation_energy_eV_per_atom": -0.682, "structure_is_by_analogy": true}], "energy_above_that_mixture_meV_per_atom": 92}, "notes_on_the_results": {"notes": ["No lower state came from starting with parallel or opposed spins."]}, "run_times": {"relaxation_and_ground_state": ["The learned potential PET-MAD, first guess at the structure, which DFT may not use (4 atoms): 10 s on 4 vCPUs (AMD EPYC).", "r²SCAN single point, 12 runs: from 4 s (4 atoms, 320 k-points, light settings) to 15 s (8 atoms, 160 k-points, spin-polarised, light settings) on 4 vCPUs (AMD EPYC), summing to 1.8 min.", "r²SCAN relaxation (4 atoms, 360 k-points, 4 steps): 8 s on 4 vCPUs (AMD EPYC).", "r²SCAN relaxation (4 atoms, 2,000 k-points, 4 steps): 12 s on 16 vCPUs (AMD EPYC).", "r²SCAN single point with band energies (4 atoms, 432 k-points, bands at 209 k-points): 12 s on 4 vCPUs (AMD EPYC).", "Together these used 12 vCPU-minutes."]}}